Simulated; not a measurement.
{"material": "amorphous SiO₂/largely crystalline HfO₂ with an oxide layer of 75% Ac and 25% Pb", "family": "dipole layers between amorphous silica and largely crystalline hafnia", "design": {"dopant": "Pb", "codopant": "Ac", "share": 75}, "added_cations_1e14_per_cm2": {"Ac": 5.44, "Pb": 1.81}, "method": "Learned potentials made this structure. NEP89 quenched the two films, and PET-MAD relaxed them, and then, with every mass set to 25 u, melted the middle of the stack at 5000 K, held it at 3200 K for 4.5 ps, cooled it to 1400 K in 9 ps and then to 100 K, and relaxed it. r²SCAN at 500 eV (PAW, Γ point, dipole correction) then relaxed it for up to 12 steps, towards 0.12 eV/Å. Atoms tagged 0 stayed where the potentials put them, and those tagged 2 moved as one body. The undoped stacks' and crystalline oxides' values were calculated beforehand in the DFT code, with the same PAW files. A threshold shift is the vacuum step of a blank, which is the same stack with a layer of HfO₂, less this stack's.", "check_against_measurements": "This method missed its check: for six elements, differences between mean shifts were 0.32 V off, where 0.25 was allowed and predicting no change gives 0.44. That supports a large change's direction, and not its size. The other quantities are unchecked. No measured shift was compared for Ac. No measured shift was compared for Pb.", "limits": "There is no silicon channel, gate metal or fixed charge, and the layer was put at the interface by hand. The potentials have no explicit long-range electrostatics. PET-MAD's energies favour large dipoles more than r²SCAN's do, so it probably exaggerates differences between layers. The slab's free faces can set its gap. The melt's height is fixed by an assumed volume for each oxide, which the added thickness mostly repeats.", "note": "This is one small glass. Its step scatters from glass to glass by 0.6 to 1.2 V, depending on the layer, so only the mean of many is a prediction. A state's shares are as the DFT code divides it among the atoms, and another division would give other shares.", "zero_of_the_shifts": "The blank only adds HfO₂ to HfO₂, which should shift nothing, yet its vacuum step lies 0.26 ± 0.05 V from that of the stack with no layer, for an unknown cause. So the zero of these shifts is unsure by about that much, and those from the blank were mostly more negative than the measured ones.", "threshold_shift_of_all_cells_V": {"mean": -0.815, "standard_error": 0.072, "cells": 127, "mean_from_the_stack_with_no_layer": -0.549}, "r2SCAN": {"vacuum_step_hafnia_less_silica_eV": -1.313, "slab_gap_eV": 3.894, "highest_filled_state_shares": {"O": 0.89, "Si": 0.0, "Hf": 0.03, "Ac": 0.02, "Pb": 0.05}, "lowest_empty_state_shares": {"O": 0.45, "Si": 0.01, "Hf": 0.15, "Ac": 0.09, "Pb": 0.3}, "threshold_shift_V": -0.148, "largest_force_left_eV_per_angstrom": 0.069, "dopants": {"Ac": {"effective_coordination_number": 5.67, "oxygen_bond_angstrom": 2.53, "share_of_its_oxygens_on_Si": 0.61, "share_of_its_oxygens_on_Hf": 0.48}, "Pb": {"effective_coordination_number": 4.34, "oxygen_bond_angstrom": 2.456, "share_of_its_oxygens_on_Si": 0.33, "share_of_its_oxygens_on_Hf": 0.67}}, "Si_O_Si_bridges": 41, "oxygens_on_one_Si": 14, "O_O_bonds": 0}, "structure_from_the_learned_potentials": {"cell_angstrom": [10.5, 10.5, 30.0], "elements": "O Si O O O O O O O O O O O Si Si Si O O Si Si O O O O Si Si O Si Si O Si O Si O O O O Si O Si Si O O O Si O O O O O Si O O O O O O O Si O Si O Si O O Si Si Si Si O O O Hf O O Hf Hf O O O O O O O O O O O O Hf O O O Hf O Hf O O O O O O Hf O Hf O O Hf Hf Hf O O Hf O O O Hf Hf O O O O Hf O Hf Hf O Hf O Hf O Hf O O Hf Hf O O O Hf O O O Hf Ac O Ac O O O Ac O O O O O Ac Pb Ac O O Pb Ac", "tags": "0110011100010000110011011111000110010011100000101001011000011110001100111112112222211121222111121121222111221121222211221121212211222112221112121111111111111111111", "positions_angstrom": [[9.02, 7.674, 6.151], [7.946, 9.087, 13.881], [2.13, 9.675, 10.175], [6.569, 7.898, 8.76], [5.704, 0.952, 7.802], [2.58, 9.353, 12.638], [4.225, 3.773, 16.491], [2.508, 1.841, 9.751], [7.184, 9.766, 6.213], [5.627, 4.313, 5.585], [6.888, 3.154, 7.469], [9.394, 3.715, 12.625], [9.786, 10.264, 6.11], [10.114, 6.482, 6.489], [3.222, 9.884, 6.431], [6.782, 3.162, 5.841], [9.446, 9.507, 13.377], [4.132, 7.932, 14.119], [4.653, 4.762, 6.85], [9.652, 3.538, 6.125], [5.495, 6.081, 10.405], [4.253, 5.729, 12.69], [3.261, 10.345, 7.983], [5.738, 2.601, 9.872], [4.038, 5.916, 11.098], [3.189, 9.264, 14.18], [4.729, 9.581, 11.054], [5.133, 5.085, 16.613], [9.175, 4.836, 8.747], [6.327, 1.685, 5.35], [5.993, 0.391, 6.278], [7.216, 9.962, 10.271], [3.25, 9.01, 11.222], [0.166, 2.249, 5.984], [3.303, 5.57, 6.426], [0.443, 5.865, 12.151], [5.41, 5.811, 7.816], [2.508, 6.942, 6.843], [1.926, 9.014, 15.139], [5.574, 2.524, 11.503], [7.844, 8.686, 9.484], [2.224, 7.022, 8.435], [3.272, 8.268, 6.35], [9.987, 6.098, 8.081], [8.67, 9.215, 6.641], [1.891, 0.118, 5.809], [8.792, 7.776, 10.381], [4.352, 3.371, 7.687], [6.181, 1.08, 12.043], [10.084, 5.055, 5.678], [0.534, 0.724, 6.513], [9.985, 4.592, 10.126], [1.067, 7.062, 6.131], [3.946, 2.522, 11.788], [6.337, 3.673, 12.254], [8.748, 9.251, 8.263], [8.274, 3.358, 5.269], [9.363, 3.619, 7.708], [5.638, 2.512, 8.275], [1.286, 3.282, 11.597], [6.224, 10.032, 11.536], [5.16, 5.766, 15.078], [0.029, 4.369, 11.705], [4.597, 10.316, 5.71], [0.81, 0.624, 8.142], [6.348, 6.304, 9.016], [2.727, 3.065, 10.861], [3.892, 6.33, 14.18], [2.168, 0.381, 9.032], [7.698, 5.417, 9.011], [6.785, 9.06, 12.693], [3.184, 4.645, 10.475], [8.788, 10.456, 17.312], [3.926, 1.107, 17.598], [5.295, 8.493, 19.067], [2.002, 0.705, 24.298], [2.116, 10.041, 20.547], [9.573, 1.749, 16.147], [3.752, 7.104, 24.73], [3.751, 9.911, 24.67], [7.25, 9.912, 24.678], [7.253, 1.854, 24.729], [3.752, 4.661, 24.676], [9.253, 4.938, 15.506], [6.975, 0.616, 20.525], [1.714, 6.579, 19.701], [8.992, 4.708, 22.722], [7.13, 9.53, 17.225], [9.001, 7.429, 22.914], [9.001, 0.707, 24.3], [5.5, 9.956, 22.717], [0.23, 4.013, 20.969], [2.157, 8.906, 18.74], [5.492, 9.744, 20.629], [7.273, 8.672, 21.089], [2.002, 5.956, 24.303], [7.54, 10.429, 14.767], [4.026, 5.899, 20.47], [8.991, 9.956, 22.716], [3.975, 0.068, 14.614], [7.25, 4.663, 24.684], [5.501, 4.707, 22.721], [5.503, 0.706, 24.302], [3.65, 3.436, 21.092], [5.527, 4.567, 20.632], [3.649, 8.615, 21.029], [3.752, 1.852, 24.728], [0.253, 3.292, 23.202], [8.44, 3.505, 16.588], [2.074, 4.779, 20.552], [2.0, 4.703, 22.72], [4.561, 6.236, 17.665], [3.754, 8.541, 23.199], [2.003, 2.177, 22.911], [5.502, 7.428, 22.917], [1.999, 9.952, 22.715], [3.63, 7.361, 19.195], [8.911, 4.857, 20.428], [0.25, 9.911, 24.668], [0.253, 7.104, 24.728], [4.01, 0.617, 20.525], [9.079, 0.875, 19.16], [0.252, 8.54, 23.198], [7.272, 1.813, 17.418], [7.252, 3.297, 23.205], [8.83, 9.907, 20.576], [7.253, 7.105, 24.731], [3.753, 3.292, 23.202], [9.513, 6.356, 19.326], [7.396, 2.195, 19.367], [0.254, 1.852, 24.727], [9.001, 5.958, 24.306], [5.504, 2.179, 22.916], [6.977, 5.795, 20.078], [0.322, 7.691, 18.554], [5.503, 5.957, 24.306], [9.002, 2.18, 22.914], [0.251, 4.662, 24.673], [10.236, 9.076, 16.807], [3.525, 2.145, 19.224], [5.497, 3.055, 19.255], [2.002, 7.426, 22.913], [2.4, 3.842, 18.818], [7.252, 8.546, 23.202], [5.513, 1.368, 15.801], [2.457, 5.924, 14.744], [0.6, 7.292, 10.114], [0.266, 9.147, 20.942], [3.205, 7.373, 10.985], [8.68, 3.715, 18.742], [7.468, 5.134, 13.704], [9.024, 8.827, 18.919], [8.06, 7.6, 14.53], [1.741, 1.117, 19.475], [0.837, 6.555, 17.053], [6.727, 4.873, 16.897], [7.214, 7.299, 18.106], [1.844, 0.11, 16.922], [0.187, 7.343, 14.864], [7.36, 3.448, 21.086], [7.408, 2.966, 14.887], [1.839, 4.404, 16.587], [9.119, 1.495, 13.799]]}, "structure_after_r2SCAN": {"cell_angstrom": [10.5, 10.5, 30.0], "elements": "O Si O O O O O O O O O O O Si Si Si O O Si Si O O O O Si Si O Si Si O Si O Si O O O O Si O Si Si O O O Si O O O O O Si O O O O O O O Si O Si O Si O O Si Si Si Si O O O Hf O O Hf Hf O O O O O O O O O O O O Hf O O O Hf O Hf O O O O O O Hf O Hf O O Hf Hf Hf O O Hf O O O Hf Hf O O O O Hf O Hf Hf O Hf O Hf O Hf O O Hf Hf O O O Hf O O O Hf Ac O Ac O O O Ac O O O O O Ac Pb Ac O O Pb Ac", "tags": "0110011100010000110011011111000110010011100000101001011000011110001100111112112222211121222111121121222111221121222211221121212211222112221112121111111111111111111", "positions_angstrom": [[9.02, 7.674, 6.151], [8.08, 8.933, 13.795], [2.132, 9.675, 10.161], [6.569, 7.898, 8.76], [5.704, 0.952, 7.802], [2.461, 9.078, 12.571], [4.238, 3.43, 16.156], [2.527, 1.835, 9.708], [7.184, 9.766, 6.213], [5.627, 4.313, 5.585], [6.888, 3.154, 7.469], [9.44, 3.628, 12.567], [9.786, 10.264, 6.11], [10.114, 6.482, 6.489], [3.222, 9.884, 6.431], [6.782, 3.162, 5.841], [9.51, 9.373, 13.156], [4.149, 7.754, 14.026], [4.653, 4.762, 6.85], [9.652, 3.538, 6.125], [5.513, 6.054, 10.388], [4.13, 5.584, 12.561], [3.261, 10.345, 7.983], [5.742, 2.572, 9.858], [4.022, 5.862, 10.987], [3.206, 9.087, 14.065], [4.706, 9.559, 11.116], [5.092, 4.756, 16.383], [9.175, 4.836, 8.747], [6.327, 1.685, 5.35], [5.993, 0.391, 6.278], [7.176, 9.953, 10.283], [3.242, 8.934, 11.174], [0.166, 2.249, 5.984], [3.303, 5.57, 6.426], [0.462, 5.824, 12.145], [5.41, 5.811, 7.816], [2.508, 6.942, 6.843], [2.012, 8.875, 15.116], [5.566, 2.516, 11.484], [7.824, 8.691, 9.486], [2.224, 7.022, 8.435], [3.272, 8.268, 6.35], [9.987, 6.098, 8.081], [8.67, 9.215, 6.641], [1.891, 0.118, 5.809], [8.743, 7.765, 10.385], [4.352, 3.371, 7.687], [6.163, 1.081, 12.048], [10.084, 5.055, 5.678], [0.534, 0.724, 6.513], [10.0, 4.586, 10.108], [1.067, 7.062, 6.131], [3.94, 2.513, 11.755], [6.318, 3.697, 12.176], [8.748, 9.251, 8.263], [8.274, 3.358, 5.269], [9.363, 3.619, 7.708], [5.638, 2.512, 8.275], [1.325, 3.275, 11.547], [6.204, 10.024, 11.573], [5.156, 5.557, 14.912], [0.057, 4.334, 11.674], [4.597, 10.316, 5.71], [0.81, 0.624, 8.142], [6.348, 6.304, 9.016], [2.753, 3.063, 10.798], [3.878, 6.156, 14.063], [2.168, 0.381, 9.032], [7.698, 5.417, 9.011], [6.798, 9.109, 12.753], [3.208, 4.595, 10.311], [8.588, 10.076, 17.014], [3.705, 0.82, 17.325], [5.123, 8.051, 18.873], [1.881, 0.278, 24.083], [2.013, 9.637, 20.349], [9.702, 1.556, 16.032], [3.63, 6.677, 24.514], [3.63, 9.484, 24.455], [7.128, 9.486, 24.463], [7.131, 1.427, 24.513], [3.63, 4.234, 24.46], [9.368, 4.674, 15.545], [6.844, 0.177, 20.29], [1.577, 6.212, 19.633], [8.87, 4.281, 22.507], [6.942, 9.17, 17.159], [8.879, 7.002, 22.699], [8.879, 0.28, 24.085], [5.378, 9.529, 22.502], [0.116, 3.583, 20.792], [2.037, 8.539, 18.584], [5.372, 9.302, 20.409], [7.15, 8.241, 20.875], [1.88, 5.529, 24.087], [7.864, 10.151, 14.908], [3.918, 5.467, 20.219], [8.869, 9.53, 22.501], [4.037, -0.088, 14.236], [7.128, 4.236, 24.468], [5.379, 4.28, 22.506], [5.381, 0.279, 24.087], [3.533, 3.015, 20.888], [5.406, 4.132, 20.41], [3.538, 8.196, 20.853], [3.63, 1.425, 24.513], [0.131, 2.865, 22.987], [8.495, 3.164, 16.467], [1.947, 4.373, 20.339], [1.878, 4.276, 22.505], [4.441, 5.813, 17.468], [3.632, 8.114, 22.984], [1.881, 1.75, 22.696], [5.38, 7.002, 22.702], [1.877, 9.525, 22.5], [3.474, 6.934, 18.957], [8.798, 4.445, 20.235], [0.128, 9.484, 24.453], [0.131, 6.677, 24.513], [3.916, 0.184, 20.241], [8.955, 0.46, 18.946], [0.131, 8.114, 22.983], [7.257, 1.442, 17.189], [7.13, 2.87, 22.99], [8.704, 9.488, 20.33], [7.132, 6.678, 24.516], [3.631, 2.866, 22.987], [9.423, 5.908, 19.101], [7.304, 1.763, 19.153], [0.132, 1.425, 24.512], [8.879, 5.531, 24.09], [5.382, 1.752, 22.701], [6.88, 5.355, 19.929], [0.224, 7.318, 18.439], [5.381, 5.53, 24.091], [8.88, 1.754, 22.699], [0.129, 4.235, 24.458], [10.131, 8.695, 16.64], [3.39, 1.76, 19.013], [5.384, 2.634, 19.024], [1.88, 6.999, 22.698], [2.272, 3.468, 18.6], [7.13, 8.119, 22.987], [5.422, 1.211, 15.596], [2.461, 5.744, 14.657], [0.571, 7.305, 10.145], [0.146, 8.713, 20.73], [3.241, 7.325, 10.849], [8.597, 3.293, 18.6], [7.522, 4.978, 13.731], [8.914, 8.398, 18.72], [8.164, 7.413, 14.342], [1.605, 0.77, 19.38], [0.971, 6.251, 16.97], [6.694, 4.569, 16.669], [7.09, 6.898, 17.97], [1.574, -0.106, 16.828], [0.266, 7.14, 14.751], [7.237, 2.997, 20.885], [7.522, 2.691, 14.731], [1.718, 4.152, 16.337], [9.288, 1.345, 13.672]]}, "run_times": ["melt and quench of 2 cells with the learned potential PET-MAD, 64 runs (163 atoms): 2,033 to 6,212 s each on 4 vCPUs (AMD EPYC, Intel Xeon).", "r²SCAN relaxation, 128 runs (163 atoms): 341 to 1,994 s each on 16 vCPUs (AMD EPYC, Intel Xeon).", "HSE06 single point, 4 runs (163 atoms): 802 to 1,280 s each on 16 vCPUs (AMD EPYC, Intel Xeon)."]}